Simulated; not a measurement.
{"formula": "Sr2CrNbO6", "space_group": "C2/m", "property": "electronic permittivity and Born charges", "method": {"name": "HSE06 perturbation theory, with the ions held, on the structure from r²SCAN+U (U = 1 eV on Cr), in its magnetic order and averaged over that order's domains", "program": "dft", "known_error": "In our tests of HSE06 on 15 magnetic insulators, beside four in which it gave no value or didn't finish, the electronic permittivity was typically 6% from the measured one, and no crystal's mean error was much over 10%, except in two compounds of Eu, whose values were 20 and 51% too high."}, "notes": ["The indices and the reflectance, at normal incidence, hold well below the gap and above the vibrations, and the polarisability is by Clausius and Mossotti's relation. A single permittivity is a mean over directions, and the single index and the reflectance follow from the mean electronic permittivity. The principal indices are listed lowest first, and the birefringence is their spread.", "Tensors have x along a and y in the plane of a and b, and a Born tensor is that of the atom at its site's listed position, with a row for each direction of the field. An element's sites are numbered in the structure's order.", "The structure's stability wasn't tested in HSE06.", "The remaining notes are on the crystal's structure and ground state.", "In our tests on oxides, the gap in r²SCAN with a U missed measured ones by 0.5 eV on average, and was about as often too wide as too narrow.", "r²SCAN+U can choose the wrong magnetic order, or give one to a crystal that really has none."], "values": {"electronic_permittivity": 4.7, "refractive_index": 2.17, "principal_refractive_indices": [2.163, 2.165, 2.173], "birefringence": 0.01, "reflectance_below_the_gap": 0.136, "electronic_polarisability_Å3_per_formula_unit": 16.2, "electronic_permittivity_tensor": [[4.69, 0, -0.02], [0, 4.69, 0], [-0.02, 0, 4.71]], "born_charges_e": [{"site": "Sr", "mean": 2.55, "tensor": [[2.54, 0, -0.06], [0, 2.55, 0], [0.01, 0, 2.56]]}, {"site": "Cr", "mean": 3.99, "tensor": [[4.02, 0, 0.13], [0, 3.96, 0], [-0.14, 0, 4.01]]}, {"site": "Nb", "mean": 7.25, "tensor": [[7.25, 0, -0.26], [0, 7.2, 0], [0.25, 0, 7.29]]}, {"site": "O1", "mean": -2.73, "tensor": [[-3.88, 0, -1.29], [0, -1.7, 0], [-1.39, 0, -2.61]]}, {"site": "O2", "mean": -2.72, "tensor": [[-2.15, -0.82, 0.71], [-0.78, -3.21, 1.29], [0.66, 1.24, -2.8]]}]}, "structure": {"cell": {"a": 9.654, "b": 5.572, "c": 5.594, "beta": 125.39}, "sites": [["Sr", "4i", 0.2503, 0, 0.7516], ["Cr", "2a", 0, 0, 0], ["Nb", "2d", 0, 0.5, 0.5], ["O", "4i", 0.2501, 0, 0.2887], ["O", "8j", 0.0198, 0.2499, 0.7696]], "relaxed_in": "r²SCAN+U (U = 1 eV on Cr)", "starting_structure": "a calculated one from the Alexandria database"}, "ground_state": {"method": "r²SCAN+U", "program": "dft", "energy_above_hull_meV_per_atom": 0, "magnetic_order": "antiferromagnetic"}, "run_times": {"this_property": ["HSE06 single point (20 atoms, 24 k-points, spin-polarised): 44 s on 16 vCPUs (Intel Xeon).", "HSE06 DFPT permittivity and Born charges with their ground state (20 atoms, 24 k-points, further k-points of its own for the field's response, spin-polarised): 17 min on 32 vCPUs (Intel Xeon).", "Together these used 9.1 vCPU-hours."]}}